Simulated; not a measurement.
{"formula": "AgGeBO4", "space_group": "I-4", "property": "spin–orbit splittings at the band edges", "method": {"name": "r²SCAN with spin–orbit coupling", "program": "dft", "known_error": "In our tests on 11 semiconductors with no atom heavier than tellurium, r²SCAN's split-off energies were typically 5% under the measured ones (in Carrier and Wei, arXiv:cond-mat/0403409), while its gaps are usually too narrow, and its spin splittings have had only one test against measurement (Sakano et al., arXiv:1205.3005)."}, "notes": ["The bands, and so the gap, were made self-consistent with spin–orbit coupling, with no atom moved.", "Coordinates of k are in the reciprocal axes of the conventional cell.", "The remaining notes are on the crystal's structure and ground state.", "r²SCAN puts Cu's and Ag's filled d levels too high, so such a compound's gap is typically 0.8 to 1.5 eV too narrow, and can close."], "values": {"r²SCAN_gap_without_the_coupling_eV": 2.27, "r²SCAN_gap_with_the_coupling_eV": 2.2, "valence_top_at": "near k = (0.15, 0.65, 0)", "conduction_bottom_at": "Γ", "valence_spin_splitting_meV": 69, "conduction_spin_splitting_meV": 0, "conduction_spin_splitting_coefficient_α_eV_Å": "under 0.05"}, "structure": {"cell": {"a": 4.872, "c": 7.034}, "sites": [["Ag", "2a", 0, 0, 0], ["Ge", "2b", 0, 0, 0.5], ["B", "2c", 0, 0.5, 0.25], ["O", "8g", 0.1214, 0.2767, 0.3646]], "relaxed_in": "r²SCAN", "starting_structure": "a calculated one from the Open Quantum Materials Database"}, "ground_state": {"method": "r²SCAN", "program": "dft", "energy_above_hull_meV_per_atom": 47, "magnetic_order": "none"}, "notes_on_the_results": {"notes": ["Without the coupling, neither edge is a threefold level that lies clear of the other bands, so no split-off energy is given.", "Spins at the valence edge: the band's two branches lie 69 meV apart. The edge is a valley away from the k-points at which time reversal makes them meet, so it has no linear coefficient. Of such points the band comes nearest to the edge at the zone-boundary point k = (0.5, 0, 0.5), 47 meV lower, near which its branches part by 2αk, with α of 0.13 eV Å roughly along [0 2 −3], 0.06 roughly along [1 −3 −1], and next to nothing at right angles to both.", "Spins at the conduction edge: the band's two branches lie within 1 meV of each other. Near Γ they have no splitting that is linear in k, or one with a coefficient under 0.05 eV Å. The fit gives about 0.009, which is too small to be resolved here."]}, "run_times": {"this_property": ["r²SCAN+SOC single point with band energies (7 atoms, 5×5×5 k-mesh, with a search for the band edges over many further k-points): 12 s on 16 vCPUs (AMD EPYC)."]}}